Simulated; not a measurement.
{"material": "amorphous Si₀.₉Al₀.₁N₁.₃ on 4H-SiC", "family": "amorphous insulators on GaN and silicon carbide", "design": {"channel": "4H-SiC", "host": "Si", "guest": "Al", "share": 0.1, "nitrogen": 1}, "what": "one periodic stack of amorphous Si₀.₉Al₀.₁N₁.₃ and 4H-SiC(0001), with two interfaces", "formula": "Al6C120H24N82Si171", "method": "Quenched from the melt with the learned potential PET-MAD, and partly relaxed in r²SCAN with the channel's inner planes held. The barriers use this stack's line-up, HSE06 edges for the channel, and dielectric-dependent PBE0 edges for the vibrating glass. The channel is two mirrored halves, whose backs are capped with hydrogen and face each other across a gap.", "check_against_measurements": {"summary": "Barriers for holes were compared with 18 photoemission values from three groups, mostly of simple oxides on GaN. A change of insulator within one group's values was 0.63 eV off, against 1.03 eV for predicting no change, but among the metal oxides alone it was hardly better than predicting no change. Barriers for electrons failed the same check (1.6 eV off, no better than no change), and oxynitrides, the interface's own dipole and the other properties are unchecked.", "properties": {"barrier for holes": {"bar": "missed, with an error in a change of 0.63 eV, where 0.5 was allowed and predicting no change gives 1.03", "least_change_taken_as_resolved": "0.65 eV"}}, "failed": {"barrier for electrons": "an error in a change of 1.63 eV, against a bar of 0.50 and 1.60 for predicting no change"}}, "known_limit": "Against 12 measured cases on GaN and SiC, ten of this method's conduction edges were within about 0.8 eV, as often high as low. MgO's was about 3 eV too low, and that of an oxide of Al and Ti 1.5 eV too high. So a change in the barrier for electrons between insulators was no better than predicting none.", "caveats": ["By our own rule, a cell is partly crystallised if its cations' strongest Bragg peak is over half a perfect crystal's. Glassy ones have 0.15 to 0.4 of it, and some lie between.", "The hybrid's gaps of these glasses can miss those of real films by about 2 eV either way. Silica's is 9.9 eV against a measured 8.9 (Afanas'ev and Stesmans, 2000), and MgO's barriers on GaN are 2.3 eV for holes and 0.1 for electrons, against a measured 1.2 and 2.8 (Supardan and colleagues, 2019)."], "quench_ps": 13.8, "partly_crystallised": false, "strongest_bragg_peak_of_the_cations": 0.209, "barriers_ev": {"electrons": 0.414, "holes": 1.189}, "r2scan_gap_at_one_k_point_ev": 1.78, "largest_force_left_ev_angstrom": 0.072, "structure_from_learned_potential": {"lattice_angstrom": [[9.228, 5.328, 0.0], [-9.228, 5.328, 0.0], [0.0, 0.0, 46.462]], "sites_fractional": [["Si", 0.0008, 0.5098, 0.5883], ["Si", 0.1742, 0.8409, 0.5896], ["Si", 0.0061, 0.0107, 0.5953], ["Si", 0.1662, 0.3411, 0.5898], ["Si", 0.3322, 0.6709, 0.589], ["Si", 0.3414, 0.1749, 0.5901], ["Si", 0.4952, 0.5038, 0.5889], ["Si", 0.6685, 0.8422, 0.5905], ["Si", 0.5107, 0.0084, 0.5893], ["Si", 0.6683, 0.3442, 0.5899], ["Si", 0.8354, 0.6784, 0.5887], ["Si", 0.8373, 0.1774, 0.5899], ["C", 0.1672, 0.6723, 0.5752], ["C", 0.3398, 0.0073, 0.5762], ["C", 0.1691, 0.1725, 0.5788], ["C", 0.3321, 0.5052, 0.5751], ["C", 0.5018, 0.8372, 0.5762], ["C", 0.5029, 0.3413, 0.5753], ["C", 0.6657, 0.6735, 0.5768], ["C", 0.8391, 0.0084, 0.5777], ["C", 0.6722, 0.178, 0.576], ["C", 0.8348, 0.5092, 0.576], ["C", 0.0054, 0.845, 0.5778], ["C", 0.001, 0.3415, 0.5759], ["Si", 0.1667, 0.6674, 0.5351], ["Si", 0.3345, 0.0012, 0.5358], ["Si", 0.166, 0.1665, 0.5367], ["Si", 0.333, 0.5006, 0.5352], ["Si", 0.5005, 0.8337, 0.5357], ["Si", 0.5004, 0.3342, 0.5354], ["Si", 0.6661, 0.668, 0.5358], ["Si", 0.8351, 0.0014, 0.5365], ["Si", 0.6675, 0.1687, 0.5356], ["Si", 0.8334, 0.5013, 0.5354], ["Si", 0.0011, 0.8366, 0.5364], ["Si", 0.9999, 0.3344, 0.5354], ["C", 0.1667, 0.5, 0.5222], ["C", 0.3333, 0.8333, 0.5222], ["C", 0.1667, 1.0, 0.5222], ["C", 0.3333, 0.3333, 0.5222], ["C", 0.5, 0.6667, 0.5222], ["C", 0.5, 0.1667, 0.5222], ["C", 0.6667, 0.5, 0.5222], ["C", 0.8333, 0.8333, 0.5222], ["C", 0.6667, 1.0, 0.5222], ["C", 0.8333, 0.3333, 0.5222], ["C", 0.0, 0.6667, 0.5222], ["C", 0.0, 0.1667, 0.5222], ["Si", 0.1667, 0.5, 0.4814], ["Si", 0.3333, 0.8333, 0.4814], ["Si", 0.1667, 1.0, 0.4814], ["Si", 0.3333, 0.3333, 0.4814], ["Si", 0.5, 0.6667, 0.4814], ["Si", 0.5, 0.1667, 0.4814], ["Si", 0.6667, 0.5, 0.4814], ["Si", 0.8333, 0.8333, 0.4814], ["Si", 0.6667, 1.0, 0.4814], ["Si", 0.8333, 0.3333, 0.4814], ["Si", 0.0, 0.6667, 0.4814], ["Si", 0.0, 0.1667, 0.4814], ["C", 0.1667, 0.6667, 0.4679], ["C", 0.3333, 0.0, 0.4679], ["C", 0.1667, 0.1667, 0.4679], ["C", 0.3333, 0.5, 0.4679], ["C", 0.5, 0.8333, 0.4679], ["C", 0.5, 0.3333, 0.4679], ["C", 0.6667, 0.6667, 0.4679], ["C", 0.8333, 0.0, 0.4679], ["C", 0.6667, 0.1667, 0.4679], ["C", 0.8333, 0.5, 0.4679], ["C", 0.0, 0.8333, 0.4679], ["C", 0.0, 0.3333, 0.4679], ["Si", 0.1667, 0.6667, 0.4272], ["Si", 0.3333, 0.0, 0.4272], ["Si", 0.1667, 0.1667, 0.4272], ["Si", 0.3333, 0.5, 0.4272], ["Si", 0.5, 0.8333, 0.4272], ["Si", 0.5, 0.3333, 0.4272], ["Si", 0.6667, 0.6667, 0.4272], ["Si", 0.8333, 0.0, 0.4272], ["Si", 0.6667, 0.1667, 0.4272], ["Si", 0.8333, 0.5, 0.4272], ["Si", 0.0, 0.8333, 0.4272], ["Si", 0.0, 0.3333, 0.4272], ["C", 1.0, 0.5, 0.4138], ["C", 0.1667, 0.8333, 0.4138], ["C", 0.0, 0.0, 0.4138], ["C", 0.1667, 0.3333, 0.4138], ["C", 0.3333, 0.6667, 0.4138], ["C", 0.3333, 0.1667, 0.4138], ["C", 0.5, 0.5, 0.4138], ["C", 0.6667, 0.8333, 0.4138], ["C", 0.5, 1.0, 0.4138], ["C", 0.6667, 0.3333, 0.4138], ["C", 0.8333, 0.6667, 0.4138], ["C", 0.8333, 0.1667, 0.4138], ["Si", 1.0, 0.5, 0.3731], ["Si", 0.1667, 0.8333, 0.3731], ["Si", 0.0, 0.0, 0.3731], ["Si", 0.1667, 0.3333, 0.3731], ["Si", 0.3333, 0.6667, 0.3731], ["Si", 0.3333, 0.1667, 0.3731], ["Si", 0.5, 0.5, 0.3731], ["Si", 0.6667, 0.8333, 0.3731], ["Si", 0.5, 1.0, 0.3731], ["Si", 0.6667, 0.3333, 0.3731], ["Si", 0.8333, 0.6667, 0.3731], ["Si", 0.8333, 0.1667, 0.3731], ["C", 0.1667, 0.6667, 0.3595], ["C", 0.3333, 0.0, 0.3595], ["C", 0.1667, 0.1667, 0.3595], ["C", 0.3333, 0.5, 0.3595], ["C", 0.5, 0.8333, 0.3595], ["C", 0.5, 0.3333, 0.3595], ["C", 0.6667, 0.6667, 0.3595], ["C", 0.8333, 0.0, 0.3595], ["C", 0.6667, 0.1667, 0.3595], ["C", 0.8333, 0.5, 0.3595], ["C", 0.0, 0.8333, 0.3595], ["C", 0.0, 0.3333, 0.3595], ["H", 0.1667, 0.6667, 0.3364], ["H", 0.3333, 0.0, 0.3364], ["H", 0.1667, 0.1667, 0.3364], ["H", 0.3333, 0.5, 0.3364], ["H", 0.5, 0.8333, 0.3364], ["H", 0.5, 0.3333, 0.3364], ["H", 0.6667, 0.6667, 0.3364], ["H", 0.8333, 0.0, 0.3364], ["H", 0.6667, 0.1667, 0.3364], ["H", 0.8333, 0.5, 0.3364], ["H", 0.0, 0.8333, 0.3364], ["H", 0.0, 0.3333, 0.3364], ["Si", 0.9999, 0.4993, 0.9992], ["Si", 0.1631, 0.8384, 0.9981], ["Si", 0.9969, 0.0018, 0.9998], ["Si", 0.1617, 0.3268, 0.9992], ["Si", 0.3254, 0.6582, 0.0009], ["Si", 0.3377, 0.1666, 0.9994], ["Si", 0.5021, 0.4957, 0.9989], ["Si", 0.6582, 0.8246, 0.9982], ["Si", 0.4924, 0.9908, 0.0002], ["Si", 0.6663, 0.3317, 0.9985], ["Si", 0.8306, 0.6702, 0.9976], ["Si", 0.8292, 0.1646, 0.9996], ["C", 0.163, 0.6685, 0.0127], ["C", 0.3304, 0.9982, 0.0138], ["C", 0.1673, 0.1647, 0.0127], ["C", 0.331, 0.4934, 0.0127], ["C", 0.4957, 0.8269, 0.0137], ["C", 0.5009, 0.3316, 0.0136], ["C", 0.6646, 0.6643, 0.0132], ["C", 0.827, 0.996, 0.0125], ["C", 0.662, 0.1629, 0.0126], ["C", 0.8324, 0.501, 0.0117], ["C", 0.9965, 0.8334, 0.0127], ["C", 0.9978, 0.3311, 0.0142], ["Si", 0.1658, 0.6674, 0.0537], ["Si", 0.3325, 0.9996, 0.0541], ["Si", 0.167, 0.1666, 0.0538], ["Si", 0.3329, 0.4984, 0.0538], ["Si", 0.4997, 0.8322, 0.0541], ["Si", 0.5005, 0.3332, 0.054], ["Si", 0.6666, 0.6664, 0.0537], ["Si", 0.8318, 0.999, 0.0536], ["Si", 0.666, 0.1664, 0.0537], ["Si", 0.8331, 0.5004, 0.0532], ["Si", 0.9993, 0.8331, 0.0536], ["Si", 0.9997, 0.3331, 0.0541], ["C", 0.1667, 0.5, 0.0676], ["C", 0.3333, 0.8333, 0.0676], ["C", 0.1667, 1.0, 0.0676], ["C", 0.3333, 0.3333, 0.0676], ["C", 0.5, 0.6667, 0.0676], ["C", 0.5, 0.1667, 0.0676], ["C", 0.6667, 0.5, 0.0676], ["C", 0.8333, 0.8333, 0.0676], ["C", 0.6667, 1.0, 0.0676], ["C", 0.8333, 0.3333, 0.0676], ["C", 0.0, 0.6667, 0.0676], ["C", 0.0, 0.1667, 0.0676], ["Si", 0.1667, 0.5, 0.1084], ["Si", 0.3333, 0.8333, 0.1084], ["Si", 0.1667, 1.0, 0.1084], ["Si", 0.3333, 0.3333, 0.1084], ["Si", 0.5, 0.6667, 0.1084], ["Si", 0.5, 0.1667, 0.1084], ["Si", 0.6667, 0.5, 0.1084], ["Si", 0.8333, 0.8333, 0.1084], ["Si", 0.6667, 1.0, 0.1084], ["Si", 0.8333, 0.3333, 0.1084], ["Si", 0.0, 0.6667, 0.1084], ["Si", 0.0, 0.1667, 0.1084], ["C", 0.1667, 0.6667, 0.122], ["C", 0.3333, 0.0, 0.122], ["C", 0.1667, 0.1667, 0.122], ["C", 0.3333, 0.5, 0.122], ["C", 0.5, 0.8333, 0.122], ["C", 0.5, 0.3333, 0.122], ["C", 0.6667, 0.6667, 0.122], ["C", 0.8333, 0.0, 0.122], ["C", 0.6667, 0.1667, 0.122], ["C", 0.8333, 0.5, 0.122], ["C", 0.0, 0.8333, 0.122], ["C", 0.0, 0.3333, 0.122], ["Si", 0.1667, 0.6667, 0.1626], ["Si", 0.3333, 0.0, 0.1626], ["Si", 0.1667, 0.1667, 0.1626], ["Si", 0.3333, 0.5, 0.1626], ["Si", 0.5, 0.8333, 0.1626], ["Si", 0.5, 0.3333, 0.1626], ["Si", 0.6667, 0.6667, 0.1626], ["Si", 0.8333, 0.0, 0.1626], ["Si", 0.6667, 0.1667, 0.1626], ["Si", 0.8333, 0.5, 0.1626], ["Si", 0.0, 0.8333, 0.1626], ["Si", 0.0, 0.3333, 0.1626], ["C", 1.0, 0.5, 0.176], ["C", 0.1667, 0.8333, 0.176], ["C", 0.0, 0.0, 0.176], ["C", 0.1667, 0.3333, 0.176], ["C", 0.3333, 0.6667, 0.176], ["C", 0.3333, 0.1667, 0.176], ["C", 0.5, 0.5, 0.176], ["C", 0.6667, 0.8333, 0.176], ["C", 0.5, 1.0, 0.176], ["C", 0.6667, 0.3333, 0.176], ["C", 0.8333, 0.6667, 0.176], ["C", 0.8333, 0.1667, 0.176], ["Si", 1.0, 0.5, 0.2168], ["Si", 0.1667, 0.8333, 0.2168], ["Si", 0.0, 0.0, 0.2168], ["Si", 0.1667, 0.3333, 0.2168], ["Si", 0.3333, 0.6667, 0.2168], ["Si", 0.3333, 0.1667, 0.2168], ["Si", 0.5, 0.5, 0.2168], ["Si", 0.6667, 0.8333, 0.2168], ["Si", 0.5, 1.0, 0.2168], ["Si", 0.6667, 0.3333, 0.2168], ["Si", 0.8333, 0.6667, 0.2168], ["Si", 0.8333, 0.1667, 0.2168], ["C", 0.1667, 0.6667, 0.2303], ["C", 0.3333, 0.0, 0.2303], ["C", 0.1667, 0.1667, 0.2303], ["C", 0.3333, 0.5, 0.2303], ["C", 0.5, 0.8333, 0.2303], ["C", 0.5, 0.3333, 0.2303], ["C", 0.6667, 0.6667, 0.2303], ["C", 0.8333, 0.0, 0.2303], ["C", 0.6667, 0.1667, 0.2303], ["C", 0.8333, 0.5, 0.2303], ["C", 0.0, 0.8333, 0.2303], ["C", 0.0, 0.3333, 0.2303], ["H", 0.1667, 0.6667, 0.2534], ["H", 0.3333, 0.0, 0.2534], ["H", 0.1667, 0.1667, 0.2534], ["H", 0.3333, 0.5, 0.2534], ["H", 0.5, 0.8333, 0.2534], ["H", 0.5, 0.3333, 0.2534], ["H", 0.6667, 0.6667, 0.2534], ["H", 0.8333, 0.0, 0.2534], ["H", 0.6667, 0.1667, 0.2534], ["H", 0.8333, 0.5, 0.2534], ["H", 0.0, 0.8333, 0.2534], ["H", 0.0, 0.3333, 0.2534], ["N", 0.3115, 0.6405, 0.9636], ["Si", 0.3049, 0.52, 0.741], ["Al", 0.1989, 0.2099, 0.7353], ["Si", 0.0287, 0.0079, 0.6736], ["N", 0.431, 0.916, 0.8642], ["Si", 0.7178, 0.222, 0.7378], ["Si", 0.666, 0.4453, 0.6956], ["N", 0.3648, 0.9201, 0.7712], ["N", 0.1155, 0.2446, 0.7713], ["Si", 0.6848, 0.0235, 0.6416], ["Si", 0.7226, 0.0182, 0.7127], ["Si", 0.4011, 0.854, 0.7398], ["N", 0.7907, 0.284, 0.7706], ["Al", 0.3706, 0.0135, 0.639], ["N", 0.8088, 0.3826, 0.83], ["Si", 0.3194, 0.4999, 0.6401], ["Si", 0.2966, 0.7806, 0.847], ["N", 0.3769, 0.7705, 0.8161], ["N", 0.6772, 0.3325, 0.9603], ["N", 0.8597, 0.6884, 0.8236], ["N", 0.7402, 0.7047, 0.7712], ["N", 0.3486, 0.3947, 0.7273], ["N", 0.1792, 0.0884, 0.8805], ["N", 0.1975, 0.5028, 0.9131], ["N", 0.1265, 0.0216, 0.8171], ["N", 0.6306, 0.6276, 0.9096], ["Si", 0.9621, 0.3535, 0.8333], ["Si", 0.8293, 0.5305, 0.6399], ["N", 0.333, 0.5178, 0.6767], ["N", 0.5441, 0.831, 0.7743], ["Si", 0.9955, 0.7334, 0.8954], ["Si", 0.2286, 0.0358, 0.8488], ["N", 0.3741, 0.1711, 0.9625], ["N", 0.7874, 0.903, 0.8032], ["N", 0.3562, 0.6835, 0.7236], ["N", 0.6884, 0.8636, 0.6281], ["N", 0.0031, 0.483, 0.9619], ["Si", 0.1991, 0.1574, 0.792], ["Si", 0.0151, 0.2794, 0.7043], ["N", 0.9735, 0.8645, 0.9103], ["N", 0.3302, 0.5434, 0.7765], ["Si", 0.7111, 0.8542, 0.7679], ["N", 0.0915, 0.8864, 0.68], ["N", 0.6724, 0.0998, 0.8838], ["N", 0.6843, 0.0344, 0.6779], ["N", 0.0194, 0.3549, 0.8679], ["Si", 0.5324, 0.4828, 0.89], ["N", 0.3683, 0.4499, 0.8685], ["N", 0.8935, 0.7307, 0.7239], ["N", 0.7412, 0.8866, 0.7306], ["N", 0.8567, 0.1771, 0.8201], ["N", 0.409, 0.1547, 0.8564], ["Si", 0.4448, 0.6806, 0.798], ["N", 0.2033, 0.8388, 0.6257], ["N", 0.4721, 0.3223, 0.9099], ["N", 0.1205, 0.4339, 0.7276], ["N", 0.4587, 0.4775, 0.6256], ["Si", 0.8204, 0.8299, 0.641], ["Si", 0.1796, 0.6827, 0.6402], ["N", 0.8327, 0.5556, 0.6765], ["N", 0.663, 0.2992, 0.712], ["N", 0.1532, 0.357, 0.6267], ["N", 0.386, 0.015, 0.6772], ["Si", 0.044, 0.8268, 0.8158], ["N", 0.4376, 0.8038, 0.9149], ["N", 0.8388, 0.1779, 0.9622], ["Si", 0.2176, 0.4621, 0.8775], ["N", 0.0718, 0.146, 0.6989], ["N", 0.1703, 0.8422, 0.841], ["N", 0.9929, 0.5177, 0.6279], ["N", 0.6188, 0.7902, 0.9609], ["Si", 0.3634, 0.1584, 0.8927], ["Si", 0.3397, 0.0033, 0.949], ["Si", 0.7384, 0.2334, 0.8057], ["Si", 0.1644, 0.4839, 0.9499], ["N", 0.8314, 0.6838, 0.6261], ["N", 0.2478, 0.8655, 0.7263], ["Si", 0.4761, 0.9272, 0.7967], ["Si", 0.2393, 0.8741, 0.6906], ["Si", 0.5158, 0.3305, 0.947], ["N", 0.8971, 0.5854, 0.8753], ["N", 0.114, 0.6955, 0.9093], ["N", 0.8565, 0.1891, 0.7243], ["N", 0.3092, 0.6467, 0.626], ["Al", 0.9857, 0.3223, 0.7672], ["N", 0.0776, 0.427, 0.8046], ["N", 0.371, 0.1798, 0.6263], ["N", 0.8984, 0.9833, 0.8601], ["N", 0.5034, 0.3674, 0.676], ["N", 0.1875, 0.6951, 0.6772], ["N", 0.5736, 0.0909, 0.812], ["N", 0.9928, 0.0135, 0.9621], ["Si", 0.4979, 0.9679, 0.8974], ["N", 0.8331, 0.707, 0.9603], ["N", 0.4576, 0.9494, 0.9639], ["Si", 0.8357, 0.3349, 0.9496], ["Si", 0.4958, 0.3454, 0.6398], ["N", 0.531, 0.4884, 0.9623], ["Si", 0.9367, 0.7326, 0.6884], ["N", 0.6708, 0.3815, 0.6273], ["Al", 0.5581, 0.1089, 0.6932], ["N", 0.2338, 0.0939, 0.7599], ["N", 0.6185, 0.578, 0.7073], ["Si", 0.7449, 0.7512, 0.712], ["N", 0.029, 0.3859, 0.6764], ["Al", 0.9943, 0.4976, 0.8939], ["Si", 0.4537, 0.4501, 0.8366], ["N", 0.241, 0.6293, 0.867], ["Si", 0.464, 0.7966, 0.951], ["N", 0.5449, 0.6192, 0.8168], ["Si", 0.9975, 0.0197, 0.8903], ["N", 0.1425, 0.3186, 0.9612], ["Si", 0.9953, 0.3405, 0.6416], ["N", 0.6068, 0.4689, 0.8544], ["N", 0.3891, 0.0349, 0.9131], ["N", 0.9523, 0.1288, 0.9114], ["Si", 0.9006, 0.7336, 0.7593], ["N", 0.5356, 0.0148, 0.6255], ["Si", 0.729, 0.7175, 0.8096], ["Si", 0.9918, 0.8621, 0.9483], ["N", 0.0546, 0.8017, 0.7775], ["Si", 0.6537, 0.6546, 0.9449], ["Si", 0.7866, 0.5246, 0.8463], ["Si", 0.2651, 0.6855, 0.9034], ["Al", 0.5489, 0.1005, 0.8518], ["Si", 0.8494, 0.0244, 0.831], ["N", 0.8371, 0.8303, 0.6786], ["N", 0.8644, 0.3419, 0.914], ["Si", 0.9826, 0.1585, 0.9486], ["Si", 0.2107, 0.5648, 0.6958], ["N", 0.9872, 0.9905, 0.635], ["N", 0.1589, 0.8767, 0.9608], ["Si", 0.2128, 0.3941, 0.7956], ["N", 0.3109, 0.3246, 0.8121], ["Si", 0.8504, 0.1999, 0.8955], ["Si", 0.2226, 0.9295, 0.7585], ["N", 0.5773, 0.0268, 0.7291], ["N", 0.8425, 0.1876, 0.6276], ["Si", 0.4383, 0.4641, 0.6961]]}, "structure_after_r2scan": {"lattice_angstrom": [[9.228, 5.328, 0.0], [-9.228, 5.328, 0.0], [0.0, 0.0, 46.462]], "sites_fractional": [["Si", 0.0008, 0.5069, 0.5885], ["Si", 0.1741, 0.8383, 0.5901], ["Si", 0.0055, 0.0074, 0.5952], ["Si", 0.1658, 0.3382, 0.59], ["Si", 0.3326, 0.6685, 0.5893], ["Si", 0.3409, 0.1718, 0.5904], ["Si", 0.4949, 0.5008, 0.5891], ["Si", 0.6686, 0.8393, 0.5906], ["Si", 0.5112, 0.0058, 0.5896], ["Si", 0.6677, 0.341, 0.59], ["Si", 0.8351, 0.6751, 0.589], ["Si", 0.8368, 0.1744, 0.5902], ["C", 0.1673, 0.67, 0.5755], ["C", 0.3394, 0.0046, 0.5765], ["C", 0.1691, 0.1702, 0.579], ["C", 0.332, 0.5029, 0.5753], ["C", 0.5017, 0.8349, 0.5764], ["C", 0.5023, 0.3386, 0.5755], ["C", 0.6657, 0.6706, 0.577], ["C", 0.8385, 0.0059, 0.5778], ["C", 0.6719, 0.1754, 0.5761], ["C", 0.8349, 0.5066, 0.5762], ["C", 0.0051, 0.842, 0.578], ["C", 0.0007, 0.3389, 0.5762], ["Si", 0.1666, 0.667, 0.5352], ["Si", 0.3345, 0.0008, 0.5359], ["Si", 0.1662, 0.1662, 0.5367], ["Si", 0.3329, 0.5003, 0.5353], ["Si", 0.5002, 0.8331, 0.5357], ["Si", 0.5003, 0.3339, 0.5354], ["Si", 0.6659, 0.6674, 0.5358], ["Si", 0.835, 0.0011, 0.5365], ["Si", 0.6674, 0.1684, 0.5356], ["Si", 0.8334, 0.5009, 0.5354], ["Si", 0.0012, 0.836, 0.5364], ["Si", 0.9998, 0.3341, 0.5355], ["C", 0.1667, 0.5, 0.5222], ["C", 0.3333, 0.8333, 0.5222], ["C", 0.1667, 1.0, 0.5222], ["C", 0.3333, 0.3333, 0.5222], ["C", 0.5, 0.6667, 0.5222], ["C", 0.5, 0.1667, 0.5222], ["C", 0.6667, 0.5, 0.5222], ["C", 0.8333, 0.8333, 0.5222], ["C", 0.6667, 1.0, 0.5222], ["C", 0.8333, 0.3333, 0.5222], ["C", 0.0, 0.6667, 0.5222], ["C", 0.0, 0.1667, 0.5222], ["Si", 0.1667, 0.5, 0.4814], ["Si", 0.3333, 0.8333, 0.4814], ["Si", 0.1667, 1.0, 0.4814], ["Si", 0.3333, 0.3333, 0.4814], ["Si", 0.5, 0.6667, 0.4814], ["Si", 0.5, 0.1667, 0.4814], ["Si", 0.6667, 0.5, 0.4814], ["Si", 0.8333, 0.8333, 0.4814], ["Si", 0.6667, 1.0, 0.4814], ["Si", 0.8333, 0.3333, 0.4814], ["Si", 0.0, 0.6667, 0.4814], ["Si", 0.0, 0.1667, 0.4814], ["C", 0.1667, 0.6667, 0.4679], ["C", 0.3333, 0.0, 0.4679], ["C", 0.1667, 0.1667, 0.4679], ["C", 0.3333, 0.5, 0.4679], ["C", 0.5, 0.8333, 0.4679], ["C", 0.5, 0.3333, 0.4679], ["C", 0.6667, 0.6667, 0.4679], ["C", 0.8333, 0.0, 0.4679], ["C", 0.6667, 0.1667, 0.4679], ["C", 0.8333, 0.5, 0.4679], ["C", 0.0, 0.8333, 0.4679], ["C", 0.0, 0.3333, 0.4679], ["Si", 0.1667, 0.6667, 0.4272], ["Si", 0.3333, 0.0, 0.4272], ["Si", 0.1667, 0.1667, 0.4272], ["Si", 0.3333, 0.5, 0.4272], ["Si", 0.5, 0.8333, 0.4272], ["Si", 0.5, 0.3333, 0.4272], ["Si", 0.6667, 0.6667, 0.4272], ["Si", 0.8333, 0.0, 0.4272], ["Si", 0.6667, 0.1667, 0.4272], ["Si", 0.8333, 0.5, 0.4272], ["Si", 0.0, 0.8333, 0.4272], ["Si", 0.0, 0.3333, 0.4272], ["C", 1.0, 0.5, 0.4138], ["C", 0.1667, 0.8333, 0.4138], ["C", 0.0, 0.0, 0.4138], ["C", 0.1667, 0.3333, 0.4138], ["C", 0.3333, 0.6667, 0.4138], ["C", 0.3333, 0.1667, 0.4138], ["C", 0.5, 0.5, 0.4138], ["C", 0.6667, 0.8333, 0.4138], ["C", 0.5, 1.0, 0.4138], ["C", 0.6667, 0.3333, 0.4138], ["C", 0.8333, 0.6667, 0.4138], ["C", 0.8333, 0.1667, 0.4138], ["Si", 1.0, 0.5, 0.3731], ["Si", 0.1667, 0.8333, 0.3731], ["Si", 0.0, 0.0, 0.3731], ["Si", 0.1667, 0.3333, 0.3731], ["Si", 0.3333, 0.6667, 0.3731], ["Si", 0.3333, 0.1667, 0.3731], ["Si", 0.5, 0.5, 0.3731], ["Si", 0.6667, 0.8333, 0.3731], ["Si", 0.5, 1.0, 0.3731], ["Si", 0.6667, 0.3333, 0.3731], ["Si", 0.8333, 0.6667, 0.3731], ["Si", 0.8333, 0.1667, 0.3731], ["C", 0.1667, 0.6667, 0.3595], ["C", 0.3333, 0.0, 0.3595], ["C", 0.1667, 0.1667, 0.3595], ["C", 0.3333, 0.5, 0.3595], ["C", 0.5, 0.8333, 0.3595], ["C", 0.5, 0.3333, 0.3595], ["C", 0.6667, 0.6667, 0.3595], ["C", 0.8333, 0.0, 0.3595], ["C", 0.6667, 0.1667, 0.3595], ["C", 0.8333, 0.5, 0.3595], ["C", 0.0, 0.8333, 0.3595], ["C", 0.0, 0.3333, 0.3595], ["H", 0.1667, 0.6667, 0.3364], ["H", 0.3333, 0.0, 0.3364], ["H", 0.1667, 0.1667, 0.3364], ["H", 0.3333, 0.5, 0.3364], ["H", 0.5, 0.8333, 0.3364], ["H", 0.5, 0.3333, 0.3364], ["H", 0.6667, 0.6667, 0.3364], ["H", 0.8333, 0.0, 0.3364], ["H", 0.6667, 0.1667, 0.3364], ["H", 0.8333, 0.5, 0.3364], ["H", 0.0, 0.8333, 0.3364], ["H", 0.0, 0.3333, 0.3364], ["Si", 0.999, 0.4968, 0.9997], ["Si", 0.1628, 0.8366, 0.9987], ["Si", 0.9968, 0.0002, 0.0003], ["Si", 0.1611, 0.3251, 0.9996], ["Si", 0.3244, 0.6561, 0.0013], ["Si", 0.3375, 0.1647, 0.9998], ["Si", 0.502, 0.4937, 0.9993], ["Si", 0.6576, 0.8224, 0.9987], ["Si", 0.4921, 0.9888, 0.0006], ["Si", 0.6663, 0.3298, 0.999], ["Si", 0.8303, 0.6683, 0.9983], ["Si", 0.8292, 0.1625, 0.0], ["C", 0.1625, 0.6667, 0.0129], ["C", 0.3303, 0.9966, 0.0141], ["C", 0.1672, 0.1633, 0.0129], ["C", 0.331, 0.4919, 0.0129], ["C", 0.4952, 0.8251, 0.014], ["C", 0.5007, 0.3298, 0.0138], ["C", 0.6642, 0.6625, 0.0135], ["C", 0.8268, 0.9942, 0.0127], ["C", 0.6617, 0.161, 0.0127], ["C", 0.8321, 0.4995, 0.0119], ["C", 0.9964, 0.832, 0.0131], ["C", 0.9974, 0.3294, 0.0145], ["Si", 0.1656, 0.6671, 0.0538], ["Si", 0.3325, 0.9993, 0.0542], ["Si", 0.1671, 0.1663, 0.0539], ["Si", 0.333, 0.498, 0.0538], ["Si", 0.4995, 0.8318, 0.0543], ["Si", 0.5004, 0.3327, 0.0541], ["Si", 0.6664, 0.6661, 0.0539], ["Si", 0.8316, 0.9986, 0.0537], ["Si", 0.6657, 0.1658, 0.0538], ["Si", 0.833, 0.5002, 0.0534], ["Si", 0.9993, 0.8329, 0.0538], ["Si", 0.9996, 0.3327, 0.0543], ["C", 0.1667, 0.5, 0.0676], ["C", 0.3333, 0.8333, 0.0676], ["C", 0.1667, 1.0, 0.0676], ["C", 0.3333, 0.3333, 0.0676], ["C", 0.5, 0.6667, 0.0676], ["C", 0.5, 0.1667, 0.0676], ["C", 0.6667, 0.5, 0.0676], ["C", 0.8333, 0.8333, 0.0676], ["C", 0.6667, 1.0, 0.0676], ["C", 0.8333, 0.3333, 0.0676], ["C", 0.0, 0.6667, 0.0676], ["C", 0.0, 0.1667, 0.0676], ["Si", 0.1667, 0.5, 0.1084], ["Si", 0.3333, 0.8333, 0.1084], ["Si", 0.1667, 1.0, 0.1084], ["Si", 0.3333, 0.3333, 0.1084], ["Si", 0.5, 0.6667, 0.1084], ["Si", 0.5, 0.1667, 0.1084], ["Si", 0.6667, 0.5, 0.1084], ["Si", 0.8333, 0.8333, 0.1084], ["Si", 0.6667, 1.0, 0.1084], ["Si", 0.8333, 0.3333, 0.1084], ["Si", 0.0, 0.6667, 0.1084], ["Si", 0.0, 0.1667, 0.1084], ["C", 0.1667, 0.6667, 0.122], ["C", 0.3333, 0.0, 0.122], ["C", 0.1667, 0.1667, 0.122], ["C", 0.3333, 0.5, 0.122], ["C", 0.5, 0.8333, 0.122], ["C", 0.5, 0.3333, 0.122], ["C", 0.6667, 0.6667, 0.122], ["C", 0.8333, 0.0, 0.122], ["C", 0.6667, 0.1667, 0.122], ["C", 0.8333, 0.5, 0.122], ["C", 0.0, 0.8333, 0.122], ["C", 0.0, 0.3333, 0.122], ["Si", 0.1667, 0.6667, 0.1626], ["Si", 0.3333, 0.0, 0.1626], ["Si", 0.1667, 0.1667, 0.1626], ["Si", 0.3333, 0.5, 0.1626], ["Si", 0.5, 0.8333, 0.1626], ["Si", 0.5, 0.3333, 0.1626], ["Si", 0.6667, 0.6667, 0.1626], ["Si", 0.8333, 0.0, 0.1626], ["Si", 0.6667, 0.1667, 0.1626], ["Si", 0.8333, 0.5, 0.1626], ["Si", 0.0, 0.8333, 0.1626], ["Si", 0.0, 0.3333, 0.1626], ["C", 1.0, 0.5, 0.176], ["C", 0.1667, 0.8333, 0.176], ["C", 0.0, 0.0, 0.176], ["C", 0.1667, 0.3333, 0.176], ["C", 0.3333, 0.6667, 0.176], ["C", 0.3333, 0.1667, 0.176], ["C", 0.5, 0.5, 0.176], ["C", 0.6667, 0.8333, 0.176], ["C", 0.5, 1.0, 0.176], ["C", 0.6667, 0.3333, 0.176], ["C", 0.8333, 0.6667, 0.176], ["C", 0.8333, 0.1667, 0.176], ["Si", 1.0, 0.5, 0.2168], ["Si", 0.1667, 0.8333, 0.2168], ["Si", 0.0, 0.0, 0.2168], ["Si", 0.1667, 0.3333, 0.2168], ["Si", 0.3333, 0.6667, 0.2168], ["Si", 0.3333, 0.1667, 0.2168], ["Si", 0.5, 0.5, 0.2168], ["Si", 0.6667, 0.8333, 0.2168], ["Si", 0.5, 1.0, 0.2168], ["Si", 0.6667, 0.3333, 0.2168], ["Si", 0.8333, 0.6667, 0.2168], ["Si", 0.8333, 0.1667, 0.2168], ["C", 0.1667, 0.6667, 0.2303], ["C", 0.3333, 0.0, 0.2303], ["C", 0.1667, 0.1667, 0.2303], ["C", 0.3333, 0.5, 0.2303], ["C", 0.5, 0.8333, 0.2303], ["C", 0.5, 0.3333, 0.2303], ["C", 0.6667, 0.6667, 0.2303], ["C", 0.8333, 0.0, 0.2303], ["C", 0.6667, 0.1667, 0.2303], ["C", 0.8333, 0.5, 0.2303], ["C", 0.0, 0.8333, 0.2303], ["C", 0.0, 0.3333, 0.2303], ["H", 0.1667, 0.6667, 0.2534], ["H", 0.3333, 0.0, 0.2534], ["H", 0.1667, 0.1667, 0.2534], ["H", 0.3333, 0.5, 0.2534], ["H", 0.5, 0.8333, 0.2534], ["H", 0.5, 0.3333, 0.2534], ["H", 0.6667, 0.6667, 0.2534], ["H", 0.8333, 0.0, 0.2534], ["H", 0.6667, 0.1667, 0.2534], ["H", 0.8333, 0.5, 0.2534], ["H", 0.0, 0.8333, 0.2534], ["H", 0.0, 0.3333, 0.2534], ["N", 0.3094, 0.6366, 0.9639], ["Si", 0.3044, 0.5114, 0.7413], ["Al", 0.1991, 0.2008, 0.7352], ["Si", 0.029, 0.001, 0.6736], ["N", 0.4297, 0.9078, 0.8648], ["Si", 0.7191, 0.2146, 0.7379], ["Si", 0.6655, 0.4377, 0.6958], ["N", 0.3643, 0.9113, 0.7716], ["N", 0.1159, 0.2376, 0.7717], ["Si", 0.6851, 0.0189, 0.6417], ["Si", 0.7222, 0.0092, 0.7126], ["Si", 0.4018, 0.8462, 0.7401], ["N", 0.7924, 0.2763, 0.7709], ["Al", 0.3708, 0.009, 0.6393], ["N", 0.8104, 0.3764, 0.8302], ["Si", 0.3194, 0.4953, 0.6402], ["Si", 0.2971, 0.7738, 0.8471], ["N", 0.3813, 0.7634, 0.8167], ["N", 0.6781, 0.3299, 0.9606], ["N", 0.8613, 0.6817, 0.8241], ["N", 0.742, 0.6968, 0.7715], ["N", 0.3478, 0.3861, 0.7275], ["N", 0.1791, 0.0819, 0.8808], ["N", 0.1959, 0.4987, 0.9133], ["N", 0.1252, 0.0145, 0.8174], ["N", 0.6331, 0.6228, 0.9101], ["Si", 0.9636, 0.3478, 0.8337], ["Si", 0.8287, 0.5251, 0.64], ["N", 0.3325, 0.5111, 0.677], ["N", 0.5451, 0.8237, 0.7744], ["Si", 0.992, 0.7265, 0.8961], ["Si", 0.2284, 0.0291, 0.8491], ["N", 0.3761, 0.1685, 0.9629], ["N", 0.7874, 0.8956, 0.8034], ["N", 0.3538, 0.6748, 0.7243], ["N", 0.6885, 0.8595, 0.6284], ["N", 0.0018, 0.4788, 0.9624], ["Si", 0.1984, 0.1497, 0.7922], ["Si", 0.0144, 0.2708, 0.7045], ["N", 0.9726, 0.8602, 0.911], ["N", 0.3313, 0.5353, 0.7768], ["Si", 0.7124, 0.846, 0.7681], ["N", 0.0912, 0.8801, 0.6808], ["N", 0.6719, 0.0949, 0.8841], ["N", 0.6812, 0.025, 0.6782], ["N", 0.0193, 0.3483, 0.8685], ["Si", 0.5338, 0.4787, 0.8904], ["N", 0.3686, 0.4451, 0.8688], ["N", 0.892, 0.7207, 0.7239], ["N", 0.7424, 0.8789, 0.7309], ["N", 0.8585, 0.171, 0.8209], ["N", 0.409, 0.1482, 0.8566], ["Si", 0.4471, 0.6734, 0.7979], ["N", 0.2039, 0.8352, 0.6263], ["N", 0.4715, 0.318, 0.9103], ["N", 0.1193, 0.4251, 0.7283], ["N", 0.4582, 0.4727, 0.626], ["Si", 0.8193, 0.8243, 0.6411], ["Si", 0.1792, 0.6782, 0.6403], ["N", 0.8322, 0.5474, 0.6768], ["N", 0.6599, 0.2903, 0.7126], ["N", 0.1528, 0.354, 0.6271], ["N", 0.3852, 0.009, 0.6777], ["Si", 0.0453, 0.8202, 0.8157], ["N", 0.4361, 0.7986, 0.9153], ["N", 0.8391, 0.1751, 0.9625], ["Si", 0.2169, 0.4569, 0.8778], ["N", 0.0717, 0.1377, 0.6995], ["N", 0.173, 0.8371, 0.8407], ["N", 0.9929, 0.5139, 0.6285], ["N", 0.6157, 0.7845, 0.9615], ["Si", 0.3641, 0.1537, 0.8928], ["Si", 0.3394, 0.0004, 0.9492], ["Si", 0.7397, 0.2255, 0.8061], ["Si", 0.1623, 0.4808, 0.9502], ["N", 0.8316, 0.6791, 0.6267], ["N", 0.2488, 0.8583, 0.7266], ["Si", 0.4771, 0.919, 0.7969], ["Si", 0.2389, 0.867, 0.6908], ["Si", 0.5177, 0.3276, 0.9473], ["N", 0.8972, 0.5788, 0.8757], ["N", 0.1122, 0.6906, 0.91], ["N", 0.856, 0.1799, 0.7245], ["N", 0.3092, 0.6427, 0.6265], ["Al", 0.9881, 0.3173, 0.7676], ["N", 0.0812, 0.421, 0.8055], ["N", 0.3709, 0.1748, 0.6268], ["N", 0.8987, 0.9751, 0.8603], ["N", 0.5037, 0.3614, 0.6762], ["N", 0.1855, 0.6877, 0.6776], ["N", 0.5748, 0.0829, 0.8125], ["N", 0.9924, 0.0113, 0.9626], ["Si", 0.4976, 0.9619, 0.8978], ["N", 0.8331, 0.7056, 0.961], ["N", 0.455, 0.9442, 0.9644], ["Si", 0.8359, 0.3312, 0.9497], ["Si", 0.4959, 0.3409, 0.6398], ["N", 0.5335, 0.4854, 0.9628], ["Si", 0.9361, 0.7252, 0.6883], ["N", 0.6704, 0.3769, 0.6276], ["Al", 0.5575, 0.1002, 0.6935], ["N", 0.2318, 0.0847, 0.7604], ["N", 0.617, 0.5696, 0.708], ["Si", 0.7442, 0.7429, 0.7121], ["N", 0.0281, 0.3783, 0.6769], ["Al", 0.9967, 0.4932, 0.894], ["Si", 0.4538, 0.4422, 0.837], ["N", 0.2384, 0.6229, 0.8673], ["Si", 0.462, 0.7921, 0.9514], ["N", 0.5461, 0.611, 0.8169], ["Si", 0.9971, 0.0135, 0.8907], ["N", 0.1411, 0.3161, 0.9616], ["Si", 0.9949, 0.3368, 0.6419], ["N", 0.6076, 0.4634, 0.8549], ["N", 0.3911, 0.0316, 0.9135], ["N", 0.9525, 0.124, 0.9116], ["Si", 0.9016, 0.7256, 0.7592], ["N", 0.536, 0.0106, 0.626], ["Si", 0.7301, 0.7094, 0.8098], ["Si", 0.9915, 0.8599, 0.9488], ["N", 0.0558, 0.7934, 0.7776], ["Si", 0.6544, 0.6516, 0.9454], ["Si", 0.7874, 0.5184, 0.8467], ["Si", 0.2634, 0.682, 0.9036], ["Al", 0.5476, 0.0919, 0.8521], ["Si", 0.8527, 0.0177, 0.8309], ["N", 0.8362, 0.8228, 0.6789], ["N", 0.8666, 0.3373, 0.9142], ["Si", 0.9828, 0.1559, 0.9488], ["Si", 0.2099, 0.5572, 0.6958], ["N", 0.9862, 0.9855, 0.6356], ["N", 0.1587, 0.8764, 0.9615], ["Si", 0.2141, 0.3864, 0.7958], ["N", 0.3106, 0.3158, 0.8126], ["Si", 0.8508, 0.1951, 0.8954], ["Si", 0.2229, 0.9212, 0.7586], ["N", 0.5788, 0.0192, 0.7295], ["N", 0.8421, 0.1838, 0.6282], ["Si", 0.4375, 0.4567, 0.6963]]}, "definitions": "The barrier for holes is the channel's valence edge less the insulator's, and that for electrons is the insulator's conduction edge less the channel's. By our own rule, the glass's valence edge passes over one filled level for every 20 anions, which in oxides usually puts it 0.2 to 0.7 eV under the highest, and with nitrogen can put it further. Its conduction edge passes over up to as many empty levels that are spread over fewer than ten atoms.", "run_times": ["r²SCAN and HSE06 on the channel's crystal (8 atoms): 8 s on 16 vCPUs (Intel Xeon).", "melt, quench and vibrations of the glass with PET-MAD, 6 runs (131 atoms): 1,105 to 1,220 s each on 4 vCPUs (Intel Xeon).", "r²SCAN relaxation of the glass in the DFT code, 6 runs (131 atoms): 86 to 969 s each on 16 vCPUs (AMD EPYC, Intel Xeon).", "levels of the glass in the DFT code, once with HSE06 and twice with dielectric-dependent PBE0, 6 runs (131 atoms): 149 to 343 s each on 16 vCPUs (AMD EPYC, Intel Xeon).", "melt and quench of the insulator on the channel with PET-MAD, 10 runs (307 atoms): 644 to 2,231 s each on 16 vCPUs (AMD EPYC, Intel Xeon).", "r²SCAN relaxation of the stack in the DFT code, 10 runs (403 atoms): 124 to 511 s each on 16 vCPUs (AMD EPYC, Intel Xeon)."]}